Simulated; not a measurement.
{"formula": "Ba2SiAs3", "space_group": "Cmce", "property": "relaxed structure and formation energy", "method": {"name": "r²SCAN+rVV10", "program": "dft", "known_error": "On compounds with a large volume per atom in our tests, it missed measured formation enthalpies by 0.06 eV per atom and volumes by 1.7% on average. Its competing phases and elements may have used any of our builds. Put on one zero, their energies agreed within 0.13 meV per atom in nine of ten, but about one magnetic run in fifty ended in another state."}, "notes": ["A learned potential took the relaxation's first steps, and DFT finished it. No distortion of lower symmetry was looked for, except any that an order of spins or orbitals brings, so the crystal may be unstable against one.", "The hull is built from a list of measured and predicted phases of these elements, in the same method. Most of those were relaxed by a learned potential and then loosely by DFT, which in a few left the potential's cell as it was.", "The states at the Fermi level are averaged over about 0.1 eV.", "A label such as Ba1 counts that element's sites, in the structure's order.", "The formation energy is relative to bcc Ba, diamond Si and grey As.", "Our list of phases has no other structure of this formula, so none was compared."], "structure": {"cell": {"a": 6.506, "b": 13.76, "c": 15.853}, "sites": [["Ba", "8f", 0, 0.0538, 0.1558], ["Ba", "8f", 0, 0.1431, 0.5622], ["Si", "8f", 0, 0.2446, 0.3474], ["As", "8e", 0.25, 0.3197, 0.25], ["As", "8f", 0, 0.0794, 0.3628], ["As", "8f", 0, 0.1484, 0.9605]], "relaxed_in": "r²SCAN+rVV10", "before_relaxation": {"source": "a calculated one from the Alexandria database", "space_group": "Cmce", "cell": {"a": 6.59, "b": 14.045, "c": 15.989}, "sites": [["Ba", "8f", 0, 0.0527, 0.1548], ["Ba", "8f", 0, 0.1442, 0.5613], ["Si", "8f", 0, 0.2427, 0.3462], ["As", "8e", 0.25, 0.3181, 0.25], ["As", "8f", 0, 0.0785, 0.3621], ["As", "8f", 0, 0.1493, 0.9591]]}}, "values": {"formation_energy_eV_per_atom": -0.959, "energy_above_hull_meV_per_atom": 50, "cohesive_energy_eV_per_atom": 4.03, "band_gap_eV": 0.0, "states_at_fermi_level_per_eV_per_atom": 0.34, "unenhanced_sommerfeld_coefficient_mJ_per_K2_per_mol_of_atoms": 0.81, "density_g_per_cm3": 4.94, "volume_Å3_per_atom": 29.57, "magnetic_order": "none", "dimensions_of_bonding": 3, "is_polar": false, "nearest_neighbours_Å": {"Si–As": 2.29, "Ba–As": 3.27}, "neighbours": {"Ba1": "7 As (5 at 3.29 to 3.36 and 2 at 3.90 Å) [2 more As at 4.27 Å]", "Ba2": "7 As at 3.27 to 3.43 Å [distorted BaAs₇ pentagonal bipyramid]", "Si": "4 As (1 at 2.29, 1 at 2.32 and 2 at 2.47 Å) [SiAs₄, with angles of 82, 103, 119 and 123°]", "As1": "2 Si at 2.47 Å (131° apart) and 4 Ba (2 at 3.43 and 2 at 3.90 Å)", "As2": "1 Si at 2.29 Å and 5 Ba (1 at 3.28, 3 at 3.29 and 1 at 3.30 Å)", "As3": "1 Si at 2.32 Å and 5 Ba at 3.27 to 3.36 Å"}, "shortest_distances_of_other_pairs_Å": {"Ba–Si": 3.68}, "lowest_mixture_of_other_formulas": [{"formula": "Ba2SiAs4", "space_group": "I-42d", "share_of_atoms": 0.438, "formation_energy_eV_per_atom": -0.917, "structure_is_from": "our own calculations"}, {"formula": "Ba3Si2As4", "space_group": "C2/c", "share_of_atoms": 0.375, "formation_energy_eV_per_atom": -1.001, "structure_is_from": "the Materials Project"}, {"formula": "Ba4SiAs4", "space_group": "P-43n", "share_of_atoms": 0.188, "formation_energy_eV_per_atom": -1.24, "structure_is_from": "the Materials Project"}], "energy_above_that_mixture_meV_per_atom": 50}, "notes_on_the_results": {"notes": ["Through its 7 As, Ba1 shares faces with 5 Ba and 1 Si, edges with 3 Ba, and corners with 5 Ba and 6 Si. Through its 7 As, Ba2 shares faces with 3 Ba, edges with 5 Ba and 4 Si, and corners with 7 Ba and 1 Si. Through its 4 As, Si shares a face with 1 Ba, edges with 4 Ba, and corners with 7 Ba and 2 Si (Si–As–Si 131°).", "The relaxed crystal is itself among the listed phases, one from Alexandria.", "No moments survive from a start with parallel spins."]}, "run_times": {"relaxation_and_ground_state": ["The learned potential PET-MAD, first guess at the structure, which DFT may not use (24 atoms): 18 s on 4 vCPUs (AMD EPYC).", "r²SCAN+rVV10 single point, 4 runs (24 atoms): from 14 s (81 k-points, light settings) to 30 s (81 k-points, spin-polarised, light settings) on 16 vCPUs (AMD EPYC), summing to 86 s.", "r²SCAN+rVV10 relaxation, 2 runs (24 atoms, 6 steps): 31 s (81 k-points) and 57 s (128 k-points) on 16 vCPUs (AMD EPYC).", "r²SCAN+rVV10 single point with band energies (24 atoms, 80 k-points, bands at 78 k-points): 42 s on 16 vCPUs (AMD EPYC).", "Together these used 59 vCPU-minutes."]}}